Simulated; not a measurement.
{"formula": "CoCrN2", "space_group": "I-42d", "property": "optical response and colour of a metal", "method": {"name": "r²SCAN", "program": "dft", "known_error": "In our tests on 21 metals, its reflectance near 633 nm missed the measured one by 4 percentage points in the median, but by 19 to 28 in copper, TiN and AuAl₂, and in an earlier test by 38 in VN."}, "notes": ["The spectrum is that of independent particles, without local fields or spin–orbit coupling. The free electrons' damping isn't calculated, but taken as 0.1 eV. The transitions between bands are smeared by 0.1 eV, and their lifetimes, which would smooth peaks and dips, are left out.", "A reflectance is a flat surface's at normal incidence, and the colour is that of its mirror reflection in daylight. They and ε are means over polarisations. The film is free-standing and has that mean ε, and the sunlight is AM1.5G. The sphere is far smaller than the wavelength, and a value for a range is a mean over photon energy.", "These are the figures of the magnetic order that is given, and can change much with that order. The plasma energy and colour can be far off if the moments are false.", "The remaining notes are on the crystal's structure and ground state.", "r²SCAN can give a metal moments that are too large, or that the real one lacks, and can choose the wrong order.", "r²SCAN puts the magnetic metals Cr, Fe and Co too low in energy beside many of their compounds, so this crystal's energy above the hull may be too high."], "caution": "Some of these results are doubtful; see the notes after them.", "structure": {"cell": {"a": 4.368, "c": 8.703}, "sites": [["Co", "4a", 0, 0, 0], ["Cr", "4b", 0, 0, 0.5], ["N", "8d", 0.2703, 0.25, 0.125]], "relaxed_in": "r²SCAN", "starting_structure": "a calculated one from the Alexandria database"}, "values": {"unscreened_plasma_energy_of_free_electrons_eV": null, "polarisation_of_plasmon_and_onset": "none, as they are those of the mean ε", "lowest_plasmon_eV": null, "interband_onset_eV": null, "reflectance_percent": {"450 nm": 42, "550 nm": 43, "633 nm": 41, "650 nm": 41}, "permittivity_at_633_nm": {"ε1": 6.3, "ε2": 13}, "interband_ε2": {"0.5 eV": 17, "0.75 eV": 20, "1 eV": 27, "1.25 eV": 33, "1.5 eV": 24, "2 eV": 14, "3 eV": 12, "5 eV": 6.9}, "colour_CIELAB": {"L*": 71, "a*": 0, "b*": 1, "C*": 1}, "sunlight_absorbed_by_an_opaque_piece_percent": 52, "daylight_through_a_10_nm_film_percent": 32, "width_of_hyperbolic_range_eV": 0.0, "absorption_of_a_small_sphere_in_water_um2_per_um3": {"400 to 700 nm": 15, "700 to 1350 nm": 5.0}, "mean_interband_ε2_from_800_to_2500_nm": 25}, "ground_state": {"method": "r²SCAN", "program": "dft", "energy_above_hull_meV_per_atom": 78, "magnetic_order": "ferrimagnetic"}, "notes_on_the_results": {"notes": ["In this method it is a semimetal, whose few free carriers depend on how the Fermi level is smeared. Their plasma energy comes out about 0.7 eV, which is too rough to count as a value, and the plasmon gets none either.", "Up to 8 eV, the mean ε₂ of the transitions between bands has a local peak of 33 at 1.2 eV. It is already over 1 at 0.3 eV, the lowest energy that is looked at, so no onset is given.", "At 633 nm, depending on the polarisation, it reflects 40% across c and 45% along c, a contrast of 5 points.", "The absorption of a small sphere of it in water has no strong, clear peak between 0.5 and 5 eV, but rises to 56 μm² per μm³ by 5 eV. The sphere's plasmon needs ε₁ near −3.5 and a small ε₂.", "From 5.21 eV to 5.42 eV, ε₁ is negative for one polarisation and positive for another, and that is the widest of several such stretches. But to count as hyperbolic it has to be larger in size than ε₂ in both, and no such range is 0.05 eV wide. Within that stretch it comes nearest at 5.32 eV, where ε is −0.17 + 6.6i across c and 1.1 + 5.5i along c.", "The remaining notes are on the crystal's structure and ground state.", "The ground state's bands, in r²SCAN, touch or overlap only slightly, and that functional can close a real gap."]}, "run_times": {"this_property": ["r²SCAN single point with independent-particle optics (8 atoms, 1,024 k-points, 91 bands, k·p interpolation between the k-points, spin-polarised): 2.2 min on 4 vCPUs (AMD EPYC)."]}}